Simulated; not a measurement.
{"formula": "YAl3N4", "space_group": "Cm", "property": "point defect", "of": {"defect": "Y on Al's site", "site": ["Al", "2a", 0.236, 0, 0.8851]}, "method": {"name": "HSE06 supercell at one k-point, with the atoms relaxed from where r²SCAN left them after a search in PBEsol, and corrected for its size, with r²SCAN's changes of energy in a larger supercell of 144 atoms", "program": "VASP 6.6.1, with our DFT code for the band gap and the permittivities, and pydefect 0.10.1 for the correction", "known_error": "This sort of defect wasn't checked systematically, but donors' levels deeper than 0.1 eV were 0.3 eV from measured ones on average, and anion vacancies' 0.5 eV; those tests had no larger supercell and no relaxation in the hybrid."}, "notes": ["An electron that might trap itself beside it wasn't sought. Only the nearest neighbours are listed, so longer bonds may be left out. An element's sites are numbered in the order in which the structure lists them.", "The remaining notes are on the crystal's structure and ground state.", "The gap in r²SCAN is typically 20 to 30% too narrow, by our tests."], "caution": "Some of these results are doubtful; see the notes after them.", "structure": {"cell": {"a": 11.845, "b": 3.27, "c": 5.734, "beta": 118.32}, "sites": [["Y", "2a", 0, 0, 0], ["Al", "2a", 0.236, 0, 0.8851], ["Al", "2a", 0.4981, 0, 0.4855], ["Al", "2a", 0.7509, 0, 0.4139], ["N", "2a", 0.0531, 0, 0.6809], ["N", "2a", 0.3038, 0, 0.2897], ["N", "2a", 0.5733, 0, 0.2668], ["N", "2a", 0.7878, 0, 0.784]], "relaxed_in": "r²SCAN", "starting_structure": "an ordered model of a disordered alloy, made by putting other elements into a structure from the Materials Project or the Crystallography Open Database and relaxing it with the learned potential PET-OMat"}, "values": {"host_band_gap_eV": 3.74, "stable_charges": null, "transition_levels": [{"charges": "+1/0", "above_valence_band_eV": null, "below_conduction_band_eV": null}]}, "ground_state": {"method": "r²SCAN", "program": "our DFT code", "energy_above_hull_meV_per_atom": 276, "magnetic_order": "none"}, "notes_on_the_results": {"notes": ["Charges from +2 to −2 were calculated, in a supercell of 72 atoms whose images lie 9.8 Å apart. There, at one mean-value k-point, away from Γ, VASP relaxed 70 defect structures with PBEsol, and then, with r²SCAN, the best at each charge that the defect held. A relaxation stops, often at its first step in the second functional, once it is predicted to gain under 4 meV more in the first or 8 meV in the second, and that gain is counted. One that runs out of steps may have up to 50 meV left. The size correction (after Kumagai and Oba) uses a static permittivity of 9.6 to 11.5 by axis. Each of three sites of Al had its own search through the charges. The numbers here are for the site Al1, on which the defect costs least in r²SCAN, to within 0.1 eV, in mid-gap.", "VASP then relaxed the perfect cell and six of the defect's structures in HSE06, on the same lattice. The perfect cell's atoms moved by up to 0.01 Å, which gained 0.02 eV, and the defect's structures were given the same moves beforehand. The valence-band top is the perfect cell's highest level, moved by r²SCAN's step from its k-point to the true top. The gap of 3.74 eV is HSE06's by our DFT code on r²SCAN's structure, plus the 0.03 eV by which relaxing widened it at the cell's k-point.", "The study in r²SCAN has these doubts. A hole traps itself beside it by 0.17 eV, and in the perfect crystal by perhaps 0.18 eV, so the defect hardly binds it, and the energy and levels at a charge of +1 aren't counted. The hybrid started only from its structures, so a level beside a charge of +1 isn't settled here either.", "With r²SCAN, VASP also relaxed the states that are stable or nearly so in a larger supercell, of 144 atoms whose images lie 12.4 Å apart, and corrected them likewise. That changed their energies by −0.03 eV at +1 and −0.04 eV at 0. HSE06 wasn't run in that cell, and its energies at those charges are given the same changes.", "As the Fermi level rises through the gap, the defect's charge seems to go from +1 to 0. (+1/0) isn't settled, and came out 0.06 eV above the valence-band top and 3.68 eV below the conduction-band bottom. No negative state was found to be stable in the gap (though the crossing (0/−1) lies only 0.45 eV inside the conduction band).", "Counting from the valence-band top, the study from r²SCAN's energies, in HSE06's gap of 3.71 eV on r²SCAN's structure, has (+1/0) at 0.17 eV. That study's energy at a charge of +1 isn't plain r²SCAN's, whose self-interaction tends to spread a carrier. The trapped hole's energy is taken from its orbital, as calculated in the same structure without that carrier. Not all of that study's levels are settled.", "At a charge of 0, it has 4 N at 2.20 to 2.30 Å, where Al had 4 N at 1.91 to 2.07 Å. At a charge of +1, with one unpaired electron and 72% of the atoms' spin on two N, it has 4 N at 2.19 to 2.29 Å, where Al had 4 N at 1.91 to 2.07 Å.", "The defect's own relaxation in HSE06 gained 0.03 eV at +2, 0.02 eV at +1, 0.02 eV at 0, 0.01 eV at −1 and 0.02 eV at −2.", "The levels on the other sites are only for information, and are from r²SCAN's energies in the first supercell, counted from HSE06's valence-band top. On Al3 it costs 0.06 eV more in mid-gap, and has (+1/0) at 0.39 eV. On Al2 it costs 0.47 eV more in mid-gap, and has (+1/0) at 0.09 eV.", "HSE06 often makes so wide a gap too narrow, by a few tenths of an eV or, in the widest, by over 2 eV, so levels may lie further from one edge or both than is given, and one just inside the true gap may be missed."]}, "run_times": {"this_property": ["Our DFT code, r²SCAN single point (8 atoms, 96 k-points): 4 s on 4 vCPUs (AMD EPYC).", "Our DFT code, HSE06 single point with band energies (8 atoms, 108 k-points, bands at 3 k-points): 39 s on 16 vCPUs (AMD EPYC).", "Our DFT code, r²SCAN single point with band energies (8 atoms, 225 k-points, bands at 4 k-points): 8 s on 4 vCPUs (AMD EPYC).", "Our DFT code, r²SCAN DFPT Γ-point phonons, permittivity and Born charges with their ground state (8 atoms, 96 k-points, further k-points of its own for the field's response): 10 s on 16 vCPUs (AMD EPYC).", "pydefect, finite-size charge corrections, 97 runs: 2 to 5 s each on 4 vCPUs, summing to 3.6 min.", "Its runs, timed or not, include those on the perfect crystal, and the semilocal search for the defect's structures."]}}